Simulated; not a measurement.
{"formula": "Zr2Se3S", "space_group": "Pmn2_1", "property": "point defect", "of": {"defect": "S vacancy"}, "method": {"name": "r²SCAN+rVV10 supercell at one k-point, searched from several starting structures in PBEsol, corrected for its size, and set against HSE06's band edges", "program": "VASP 6.6.1, with our DFT code for the band edges and the permittivity, and pydefect 0.10.1 for the correction", "known_error": "Seven anion vacancies' levels were 0.6 eV from measured ones on average; formation energies were 0.5 eV off for Schottky and Frenkel pairs, nearly all in halides, and a like calculation of neutral oxygen vacancies was 0.8 eV off."}, "caution": "Some of these results are doubtful; see the notes after them.", "values": {"host_band_gap_eV": 1.18, "stable_charges": [2, 1, 0], "further_charges_may_be_stable": true, "transition_levels": [{"charges": "+2/+1", "above_valence_band_eV": 0.85, "below_conduction_band_eV": 0.33}, {"charges": "+1/0", "above_valence_band_eV": null, "below_conduction_band_eV": null}], "formation_energy_with_fermi_level_at_valence_band_top_eV": {"+2": 0.45, "+1": 1.3, "0": 2.46}, "formation_energy_with_fermi_level_in_mid_gap_eV": 1.62, "growth_for_these_energies": {"favours_the_defect": "most", "chemical_potentials_from_elements_at_0_K_eV": {"S": -1.3}, "in_equilibrium_with": ["the phases into which the crystal would decompose, in its place", "solid ZrS₂ from the Materials Project", "solid Zr₅S₈ (structure by analogy)"]}, "opposite_growth": {"chemical_potentials_from_elements_at_0_K_eV": {"S": -0.61}, "in_equilibrium_with": ["the phases into which the crystal would decompose, in its place", "solid ZrSe₂ from the Materials Project", "solid ZrSe₂S from OQMD"], "adds_to_formation_energy_eV": 0.69}, "unpaired_electrons": {"+2": 0, "+1": 1, "0": 0}, "capture_of_a_carrier": {"charge_before": 1, "captures": "hole", "zero_phonon_line_eV": 0.85, "relaxation_energy_eV": 0.18, "mean_phonon_energy_meV": null, "huang_rhys_factor": null, "classical_barrier_to_nonradiative_capture_eV": null, "emission_peak_if_radiative_eV": 0.67, "emission_width_at_300_K_eV": 0.23}}, "structure": {"cell": {"a": 3.762, "b": 6.513, "c": 12.418}, "sites": [["Zr", "2a", 0, 0.0804, 0], ["Zr", "2a", 0, 0.4146, 0.4987], ["Se", "2a", 0, 0.4163, 0.1253], ["Se", "2a", 0, 0.7491, 0.8703], ["Se", "2a", 0, 0.75, 0.3713], ["S", "2a", 0, 0.0837, 0.6108]], "relaxed_in": "r²SCAN+rVV10", "starting_structure": "a calculated one from the Open Quantum Materials Database"}, "ground_state": {"method": "r²SCAN+rVV10", "program": "our DFT code", "energy_above_hull_meV_per_atom": 7, "magnetic_order": "none"}, "notes_on_the_results": {"notes": ["Charges from +2 to 0 were calculated, in a supercell of 48 atoms whose images lie 10.0 Å apart. There, at one mean-value k-point, away from Γ, VASP relaxed five defect structures with PBEsol, and then, with r²SCAN+rVV10, the best at each charge that the defect held. A relaxation stops, often at its first step in the second functional, once it is predicted to gain under 4 meV more in the first or 8 meV in the second, and that gain is counted. One that runs out of steps may have up to 50 meV left. The size correction (after Kumagai and Oba) uses a static permittivity taken as 6 to 51 by axis. In our DFT code's perturbation theory with r²SCAN a polar vibration is too near zero in frequency to fix the permittivity, and that vibration is taken as real and very soft.", "Aligned by the mean electrostatic potential, HSE06's valence-band top lies 0.19 eV below r²SCAN+rVV10's, and its conduction-band bottom 0.18 eV above r²SCAN+rVV10's, whose gap is 0.81 eV with the supercell's settings. Unless it is said below, a deep level stays put while those edges move, so its depth changes by that edge's shift.", "It isn't clear whether one of its orbitals shifts with a band edge from r²SCAN to HSE06, which leaves its donor level and its acceptor level unsettled.", "At a charge of +2, its 3 nearest Zr (at first 2.56 Å away) move about 0.35 Å outwards. At a charge of +1, with one unpaired electron and 86% of the atoms' spin on seven Zr, its 3 nearest Zr (at first 2.56 Å away) move about 0.35 Å outwards. At a charge of 0, its 3 nearest Zr (at first 2.56 Å away) move about 0.4 Å outwards.", "These energies put the crystal 7 meV per atom above its competing phases of other formulas, which is within the functional's error, so it is taken as level with them, which narrows the chemical potentials' range or fixes them.", "At a charge of +1 the defect can capture a hole from the valence-band top, which frees 0.85 eV. The atoms then move, by 0.9 amu^½ Å in mass-weighted distance, and give 0.18 eV to phonons, so the emission peaks at 0.67 eV. Of that relaxation, 0.15 eV is the correction for the cell's size, mostly for the ions' polarisation beyond it. The motion and its forces are only those within the cell. They relax too little within the cell for the phonons' energy to be told from noise, but by a classical estimate the band is 0.23 eV wide at half its height at 300 K. As it came, that energy is 23 meV, for a Huang–Rhys factor of 7.8, which is only for information. The two states' parabolas cross 0.63 eV up, which is the classical barrier to capture without light. Any error in HSE06's gap passes into these energies. With so little relaxation the barrier can't be told from noise either. In our tests in GaN, this method's emission peaks were 0.15 to 0.9 eV too low.", "No run was made at a negative charge, since the search stops where PBEsol shows no level of the defect's own for more electrons, so such a state isn't ruled out.", "These numbers aren't settled, and are only for information. Counted from the valence-band top, the runs put the level (+1/0) at 1.16 eV.", "The remaining notes are on the crystal's structure and ground state.", "At its size, the gap in r²SCAN+rVV10 is typically 20 to 40% too narrow, by our tests, and can be under half the real one."]}, "run_times": {"this_property": ["Our DFT code, r²SCAN single point, 2 runs (12 atoms): 13 s (30 k-points) and 25 s (150 k-points) on 4 vCPUs (AMD EPYC).", "Our DFT code, r²SCAN single point with band energies (12 atoms, 80 k-points, bands at 98 k-points): 24 s on 16 vCPUs (AMD EPYC).", "Our DFT code, r²SCAN single point with band energies (12 atoms, 80 k-points, bands at 9 k-points): 17 s on 4 vCPUs (AMD EPYC).", "Our DFT code, HSE06 single point (12 atoms, 48 k-points): 2.5 min on 16 vCPUs (Intel Xeon).", "Our DFT code, r²SCAN single point with band energies (12 atoms, 64 k-points, bands at 4 k-points): 19 s on 4 vCPUs (Intel Xeon).", "Our DFT code, r²SCAN DFPT Γ-point phonons, permittivity and Born charges with their ground state (12 atoms, 80 k-points, 336-point k-mesh for the density and further k-points of its own for the field's response): 5.3 min on 16 vCPUs (Intel Xeon).", "pydefect, finite-size charge corrections, 7 runs: 2 to 4 s each on 4 vCPUs (AMD EPYC), summing to 22 s.", "Its runs, timed or not, include those on the perfect crystal, and any on an element, but not those behind its hull of competing phases."]}}